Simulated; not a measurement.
{"formula": "Ca3Ag(CO3)4", "space_group": "C2", "property": "plasma frequency and Fermi velocity", "method": {"name": "r²SCAN", "program": "The DFT code and BoltzTraP2 26.3.1", "known_error": "In our tests on 28 metals, its plasma frequencies missed the measured ones by 13% in the median and were mostly too high, most of all in the magnets Fe and FeSn, at 1.7 and 2.6 times the measured."}, "notes": ["BoltzTraP2 interpolated the bands from 632 irreducible k-points. The sums over the Fermi surface are at 300 K, without spin–orbit coupling. The plasma frequency is Drude's, unscreened. All electrons are taken to have one mean free path λ, which isn't calculated. Correlations that make electrons heavier are left out.", "These are the figures of the magnetic order that is given, and can change much with that order.", "The remaining notes are on the crystal's structure and ground state.", "Without a U, r²SCAN can turn an insulating oxide or halide with moments into a metal.", "r²SCAN can give a metal moments that are too large, or that the real one lacks, and can choose the wrong order."], "caution": "Some of these results are doubtful; see the notes after them.", "values": {"plasma_frequency_eV": 0.51, "rms_fermi_velocity_1e5_m_per_s": 0.91, "resistivity_times_mean_free_path_1e-16_ohm_m2": 190, "lowest_plasma_frequency_eV": 0.4, "highest_plasma_frequency_eV": 0.59, "resistivity_times_mean_free_path_along_best_axis_1e-16_ohm_m2": 145, "resistivity_times_mean_free_path_along_worst_axis_1e-16_ohm_m2": 242, "spin_polarisation_of_current_percent": -100}, "structure": {"cell": {"a": 8.142, "b": 10.087, "c": 6.53, "beta": 109.71}, "sites": [["Ag", "2a", 0, 0, 0], ["Ca", "2a", 0, 0.4932, 0], ["Ca", "4c", 0.2382, 0.7807, 0.5257], ["C", "2b", 0, 0.0414, 0.5], ["C", "2b", 0, 0.5172, 0.5], ["C", "4c", 0.2407, 0.7509, 0.0216], ["O", "2b", 0, 0.6442, 0.5], ["O", "2b", 0, 0.9147, 0.5], ["O", "4c", 0.0593, 0.4534, 0.3699], ["O", "4c", 0.0704, 0.1049, 0.3809], ["O", "4c", 0.173, 0.8104, 0.1495], ["O", "4c", 0.1988, 0.3177, 0.1016], ["O", "4c", 0.2436, 0.6237, 0.0216]], "relaxed_in": "r²SCAN", "starting_structure": "a calculated one from the Alexandria database"}, "ground_state": {"method": "r²SCAN", "program": "dft", "energy_above_hull_meV_per_atom": 43, "magnetic_order": "ferromagnetic"}, "notes_on_the_results": {"notes": ["The plasma frequency is 0.59 eV at 6° from [10−1], 0.52 along b and 0.40 at 19° from [101], with a root mean square of 0.51.", "The resistivity times λ is 145 × 10⁻¹⁶ Ω m² at 4° from [10−1], 210 along b and 242 at 18° from [101], with a harmonic mean of 190.", "The mean plasma frequency is 0.00 eV for the majority spin and 0.51 eV for the minority spin, which add in squares. In these sums the two spins have 0.00 and 0.15 states per eV and atom. With one relaxation time, the current's spin polarisation is 100%, in favour of the minority spin.", "In this method it has few carriers, whose number rests on a slight overlap of the bands, so these figures are only rough.", "The remaining notes are on the crystal's structure and ground state.", "The crystal's relaxation began in space group R32 with 20 atoms in the primitive cell, and didn't keep that symmetry."]}, "run_times": {"this_property": ["r²SCAN single point with band energies, 5 runs (20 atoms, 384 k-points, spin-polarised): from 71 s (bands at 88 k-points) to 2.1 min (bands at 320 k-points) on 16 vCPUs (AMD EPYC), summing to 9.1 min.", "BoltzTraP2, band interpolation and Boltzmann transport, 3 runs (20 atoms, 6 bands): from 3 s (88 irreducible k-points) to 4 s (632 irreducible k-points) on 4 vCPUs (Intel Xeon), summing to 10 s.", "Together these used 2.4 vCPU-hours."]}}